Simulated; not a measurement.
{"formula": "Rb3Pb2NpTe6", "space_group": "C2/m", "property": "relaxed structure and formation energy", "method": {"name": "r²SCAN+rVV10", "program": "dft", "known_error": "On compounds of Pa to Cm in our tests, with or without rVV10, it missed over 50 measured formation enthalpies by 0.07 to 0.08 eV per atom and 147 volumes by 2.2% on average."}, "notes": ["A learned potential took the relaxation's first steps, and DFT finished it. No distortion of lower symmetry was looked for, except any that an order of spins or orbitals brings, so the crystal may be unstable against one.", "The values with spin–orbit coupling rest on a further run, with no atom moved and the spins started along c. All the others leave it out. With Pa to Cm we haven't tested the coupling's effect on the formation energy against measurement, and it can differ much between functionals and between programs.", "The hull is built from a list of measured and predicted phases of these elements, in the same method. Most of those were relaxed by a learned potential and then loosely by DFT, which in a few left the potential's cell as it was.", "In our tests the cohesive energies of Th to Cm missed by up to 1 eV per atom.", "Without spin–orbit coupling, which lowers free atoms of Tl, Pb, Bi and Po, the cohesive energy is too high.", "The states at the Fermi level are averaged over about 0.1 eV.", "A label such as Rb1 counts that element's sites, in the structure's order.", "The formation energy is relative to bcc Rb, fcc Pb, α-Np and trigonal Te.", "Our list of phases has no other structure of this formula, so none was compared.", "A partly filled 5f shell has several states in r²SCAN, and a calculation can end in one that is up to 0.1 eV per atom above the lowest, with another gap and another ranking of the magnetic orders. In our tests, r²SCAN's volumes for metals with moments on uranium, plutonium or americium ran from 6% too small to 15% too large.", "The moments on neptunium are the spins alone, without the orbital moment, which opposes the spin and is usually as large or larger. The real moments on neptunium, and their order, may be quite different, and in many such metals they vanish.", "Neptunium has no stable isotope, so this crystal is radioactive.", "r²SCAN+rVV10 can give a metal moments that are too large, or that the real one lacks, and can choose the wrong order."], "caution": "Some of these results are doubtful; see the notes after them.", "structure": {"cell": {"a": 7.976, "b": 13.807, "c": 8.823, "beta": 107.47}, "sites": [["Rb", "2a", 0, 0, 0], ["Rb", "4g", 0, 0.326, 0], ["Pb", "4h", 0, 0.1653, 0.5], ["Np", "2d", 0, 0.5, 0.5], ["Te", "4i", 0.253, 0, 0.7067], ["Te", "8j", 0.226, 0.3413, 0.7033]], "relaxed_in": "r²SCAN+rVV10", "before_relaxation": {"source": "a calculated one from the Alexandria database", "space_group": "C2/m", "cell": {"a": 8.147, "b": 14.095, "c": 8.83, "beta": 107.92}, "sites": [["Rb", "2a", 0, 0, 0], ["Rb", "4g", 0, 0.325, 0], ["Pb", "4h", 0, 0.1653, 0.5], ["Np", "2d", 0, 0.5, 0.5], ["Te", "4i", 0.2594, 0, 0.7023], ["Te", "8j", 0.2211, 0.345, 0.6995]]}}, "values": {"formation_energy_eV_per_atom": -0.944, "energy_above_hull_meV_per_atom": 41, "cohesive_energy_eV_per_atom": 3.33, "band_gap_eV": 0.0, "states_at_fermi_level_per_eV_per_atom": 0.4, "unenhanced_sommerfeld_coefficient_mJ_per_K2_per_mol_of_atoms": 0.94, "density_g_per_cm3": 6.0, "volume_Å3_per_atom": 38.62, "magnetic_order": "antiferromagnetic", "kind_of_order_is_decided_in_this_method": false, "net_moment_μB_per_formula_unit": 0.0, "formation_energy_with_spin_orbit_eV_per_atom": -0.913, "band_gap_with_spin_orbit_eV": 0.0, "states_at_fermi_level_with_spin_orbit_per_eV_per_atom": 0.45, "dimensions_of_bonding": 3, "is_polar": false, "nearest_neighbours_Å": {"Np–Te": 3.05, "Pb–Te": 3.22, "Rb–Te": 3.6}, "neighbours": {"Rb1": "6 Te (4 at 3.60 and 2 at 3.73 Å) [RbTe₆ octahedron, angles 75 to 105°]", "Rb2": "6 Te (2 at 3.60, 2 at 3.65 and 2 at 3.68 Å) [RbTe₆ octahedron, angles 74 to 104°]", "Pb": "6 Te (4 at 3.22 and 2 at 3.23 Å) [PbTe₆ octahedron, angles 82 to 95°]", "Np": "6 Te (4 at 3.05 and 2 at 3.06 Å) [NpTe₆ octahedron]", "Te1": "1 Np at 3.06 Å, 2 Pb at 3.22 Å and 3 Rb (2 at 3.65 and 1 at 3.73 Å)", "Te2": "1 Np at 3.05 Å, 2 Pb at 3.22 and 3.23 Å and 3 Rb (2 at 3.60 and 1 at 3.68 Å)"}, "lowest_mixture_of_other_formulas": [{"formula": "PbTe", "space_group": "Fm-3m", "share_of_atoms": 0.333, "formation_energy_eV_per_atom": -0.489, "structure_is_from": "the Materials Project"}, {"formula": "Rb2Te2", "space_group": "Pbam", "share_of_atoms": 0.333, "formation_energy_eV_per_atom": -1.033, "structure_is_from": "the Materials Project"}, {"formula": "RbNpTe2", "space_group": "R-3m", "share_of_atoms": 0.333, "formation_energy_eV_per_atom": -1.432, "structure_is_from": "Alexandria"}], "energy_above_that_mixture_meV_per_atom": 41}, "notes_on_the_results": {"notes": ["Through its 6 Te, Pb shares edges with 3 Pb and 3 Np. Through its 6 Te, Np shares edges with 6 Pb. That count leaves out Rb.", "The magnetic order is undecided, since the orders that were compared may have ended in different structures or states.", "Its Fermi level lies about 0.4 eV below a gap of about 0.7 eV, with 2 holes between them for every 24 atoms. DFT can miss strong correlation in the 5f bands of neptunium, so the real states at the Fermi level may be quite different."]}, "run_times": {"relaxation_and_ground_state": ["The learned potential PET-OMat, first guess at the structure, which DFT may not use (12 atoms): 7 s on 4 vCPUs (Intel Xeon).", "r²SCAN+rVV10 single point (12 atoms, 3×3×3 k-mesh, spin-polarised): 3.6 min on 4 vCPUs (Intel Xeon).", "r²SCAN+rVV10 single point, 10 runs (spin-polarised, light settings): from 51 s (12 atoms, 100 k-points) to 8.7 min (24 atoms, 64 k-points) on 16 vCPUs, summing to 24 min.", "r²SCAN+rVV10 relaxation, 4 runs (spin-polarised): from 4.2 min (12 atoms, 192 k-points, 4 steps) to 8.2 min (24 atoms, 96 k-points, 2 steps) on 16 vCPUs, summing to 24 min.", "r²SCAN+rVV10 single point with band energies (24 atoms, 96 k-points, bands at 96 k-points, spin-polarised): 8.5 min on 16 vCPUs (Intel Xeon).", "r²SCAN+rVV10 single point with density of states (24 atoms, 30 k-points, 240-point k-mesh for the density of states, spin-polarised): 4.2 min on 16 vCPUs (Intel Xeon).", "r²SCAN+rVV10+SOC single point with density of states (24 atoms, 30 k-points, 240-point k-mesh for the density of states): 42 min on 16 vCPUs (Intel Xeon).", "Together these used 28 vCPU-hours."]}}